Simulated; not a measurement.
{"formula": "BaCaMg2Ga2", "space_group": "P-3m1", "property": "relaxed structure and formation energy", "method": {"name": "r²SCAN", "program": "dft", "known_error": "On alloys and other crystals with few anions or none in our tests, it missed measured formation enthalpies by 0.05 eV per atom and volumes by 1.5% on average. Its competing phases and elements may have used any of our builds. Put on one zero, their energies agreed within 0.13 meV per atom in nine of ten, but about one magnetic run in fifty ended in another state."}, "notes": ["A learned potential took the relaxation's first steps, and DFT finished it. No distortion of lower symmetry was looked for, except any that an order of spins or orbitals brings, so the crystal may be unstable against one.", "The hull is built from a list of measured and predicted phases of these elements, in the same method. Most of those were relaxed by a learned potential and then loosely by DFT, which in a few left the potential's cell as it was.", "The states at the Fermi level are averaged over about 0.1 eV.", "The formation energy is relative to bcc Ba, fcc Ca, hcp Mg and α-Ga.", "Our list of phases has no other structure of this formula, so none was compared."], "values": {"formation_energy_eV_per_atom": -0.351, "energy_above_hull_meV_per_atom": 32, "cohesive_energy_eV_per_atom": 2.55, "band_gap_eV": 0.0, "states_at_fermi_level_per_eV_per_atom": 0.51, "unenhanced_sommerfeld_coefficient_mJ_per_K2_per_mol_of_atoms": 1.2, "density_g_per_cm3": 3.59, "volume_Å3_per_atom": 28.14, "magnetic_order": "none", "dimensions_of_bonding": 3, "is_polar": false, "nearest_neighbours_Å": {"Mg–Ga": 2.82, "Ca–Mg": 3.19, "Ba–Ga": 3.74}, "neighbours": {"Ba": "6 Ga at 3.74 Å, 6 Mg at 3.84 Å and 2 Ca at 4.09 Å", "Ca": "6 Mg at 3.19 Å, 6 Ga at 3.26 Å and 2 Ba at 4.09 Å", "Mg": "4 Ga (3 at 2.82 and 1 at 3.12 Å), 3 Ca at 3.19 Å and 3 Ba at 3.84 Å", "Ga": "4 Mg (3 at 2.82 and 1 at 3.12 Å), 3 Ca at 3.26 Å and 3 Ba at 3.74 Å"}, "lowest_mixture_of_other_formulas": [{"formula": "BaMgGa", "space_group": "P4/nmm", "share_of_atoms": 0.5, "formation_energy_eV_per_atom": -0.372, "structure_is_from": "OQMD"}, {"formula": "CaMgGa", "space_group": "P-62m", "share_of_atoms": 0.5, "formation_energy_eV_per_atom": -0.395, "structure_is_from": "Alexandria"}], "energy_above_that_mixture_meV_per_atom": 32}, "structure": {"cell": {"a": 4.883, "c": 8.177}, "sites": [["Ba", "1a", 0, 0, 0], ["Ca", "1b", 0, 0, 0.5], ["Mg", "2d", "1/3", "2/3", 0.318], ["Ga", "2d", "1/3", "2/3", 0.7]], "relaxed_in": "r²SCAN", "before_relaxation": {"source": "a calculated one from the Alexandria database", "space_group": "P-3m1", "cell": {"a": 4.92, "c": 8.157}, "sites": [["Ba", "1a", 0, 0, 0], ["Ca", "1b", 0, 0, 0.5], ["Mg", "2d", "1/3", "2/3", 0.3127], ["Ga", "2d", "1/3", "2/3", 0.701]]}}, "notes_on_the_results": {"notes": ["No lower state came from starting with parallel or opposed spins."]}, "run_times": {"relaxation_and_ground_state": ["The learned potential PET-MAD, first guess at the structure, which DFT may not use (6 atoms): 11 s on 4 vCPUs (AMD EPYC).", "r²SCAN single point, 9 runs: from 6 s (6 atoms, 243 k-points, light settings) to 13 s (12 atoms, 144 k-points, spin-polarised, light settings) on 4 vCPUs (AMD EPYC), summing to 81 s.", "r²SCAN single point, 2 runs (12 atoms, 144 k-points, spin-polarised, light settings): 13 s each on 16 vCPUs (AMD EPYC).", "r²SCAN relaxation (6 atoms, 288 k-points, 5 steps): 13 s on 4 vCPUs (AMD EPYC).", "r²SCAN single point with band energies (6 atoms, 320 k-points, bands at 161 k-points): 12 s on 4 vCPUs (AMD EPYC).", "Together these used 15 vCPU-minutes."]}}